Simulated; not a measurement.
{"formula": "Ba8SrAu5", "space_group": "C2/m", "property": "orbital make-up of the electronic states", "method": {"name": "r²SCAN, with Löwdin's projections of the states", "program": "our DFT code", "known_error": "In our tests on 61 crystals, our DFT code and VASP agreed within 0.05 eV on a centre and 1 point on a share nine times in ten, but another choice of orbitals often changes a share by 10 to 60% of itself, and typically moves a centre by 0.1 eV, or by 0.3 for an early metal's d and 0.7 for a metal's p."}, "notes": ["Our DFT code projects the states on free atoms' orbitals, made orthogonal by Löwdin's method, and our own script averages over energy, so counts and shares are approximate.", "The values leave out spin–orbit coupling."], "caution": "Some of these results are doubtful; see the notes after them.", "values": {"filled_shells": null, "shares_at_the_fermi_level_percent": null}, "structure": {"cell": {"a": 24.367, "b": 4.724, "c": 11.792, "beta": 103.62}, "sites": [["Ba", "4i", 0.0737, 0, 0.6595], ["Ba", "4i", 0.2611, 0, 0.3392], ["Ba", "4i", 0.3294, 0, 0.0079], ["Ba", "4i", 0.4084, 0, 0.6625], ["Sr", "2a", 0, 0, 0], ["Au", "2d", 0, 0.5, 0.5], ["Au", "4i", 0.1649, 0, 0.4942], ["Au", "4i", 0.2037, 0, 0.8287]], "relaxed_in": "r²SCAN", "starting_structure": "a calculated one from the Alexandria database"}, "ground_state": {"method": "r²SCAN", "program": "our DFT code", "energy_above_hull_meV_per_atom": 34, "magnetic_order": "ferromagnetic", "kind_of_order_is_decided_in_this_method": false}, "notes_on_the_results": {"notes": ["A run for this analysis departs from the ground state's: a moment differs by 0.26 μB. So one of the two isn't converged, or they are in different states. For that reason its figures, which follow, don't count as the crystal's values. Filled states per atom, of the shells that this analysis covers, with their centre, and in brackets their mean energies around the 10% and the 90% mark: Ba 5p, 6.0 electrons at −14.51 eV (−14.69 to −14.32); Au 5d, 9.8 electrons at −4.83 eV (−5.00 to −4.66). Energies are from the Fermi level, and states are counted down to −12 eV, or −17 for Ba 5p. A shell may have gaps between its marks, and a little weight in a distant band can pull either one far out.", "A run for this analysis departs from the ground state's: a moment differs by 0.26 μB. So one of the two isn't converged, or they are in different states. For that reason its figures, which follow, don't count as the crystal's values. States at the Fermi level, per eV and per atom of each element: Ba 5d 0.692, Sr 4d 0.661 and Au 5d 0.019. So the states there are 58% Ba 5d, 7% Sr 4d, 1% Au 5d and 34% in other orbitals. The d shells of Ba and Sr are wide enough to take in part of their neighbours' states, so their shares can be too high. All the states, of both spins, per eV and atom: 0.683 at the Fermi level. Below it they average 0.744 over 0.3 eV and 0.553 over 1.5 eV, and above it 0.795 and 1.509. Within 1.5 eV of the Fermi level, and averaged over about 0.1 eV, that density is highest (1.92) at +0.95 eV. It is lowest (0.12) at the lower end of that range.", "The remaining notes are on the crystal's structure and ground state.", "The magnetic order is undecided, since no order with opposed spins was tried. DFT often gives a metal weak moments that the real one lacks, so this one's may not be real."]}, "run_times": {"this_property": ["Our DFT code, r²SCAN single point with density of states, 8 runs (14 atoms, 1,176-point k-mesh for the density of states, spin-polarised): from 4.8 min (192 k-points) to 25 min (720 k-points) on 16 vCPUs, summing to 1.9 h.", "Of these, the runs added for the analysis of the shells (methods run: r²SCAN) used 16 vCPU-hours.", "Of these, the runs added for the analysis of the Fermi level (methods run: r²SCAN) used 14 vCPU-hours.", "A calculation may also rest on runs that weren't added for it."]}}